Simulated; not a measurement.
{"formula": "In2O3", "space_group": "Ia-3", "property": "a dopant's or impurity's charge states, levels and formation energy", "of": {"defect": "B on O's site"}, "series": ["Guests on O's site in In2O3 (Ia-3)", "B on O's site in different crystals"], "results": {"r²SCAN": {"method": {"name": "r²SCAN supercell at one k-point, searched from several starting structures in PBEsol, corrected for its size, and set against HSE06's band edges, with the energies of the states that are stable or nearly so from a larger supercell of 160 atoms", "program": "VASP 6.6.1 for the supercells and the alignment of the band edges, and our DFT code for the host's permittivities, gap in HSE06 and competing phases, with our own scripts for the search, the relaxations and the size correction", "known_error": "As it's run here, against 16 measured levels of s and p elements on a site (12 in Si or Ge), this method was 0.09 eV off on average, or 7% of the gap (34% at worst), where guessing mid-gap is 31% off. That passed our mark. It gave no value for 2 more. The tests of the method as it's run here weren't blind: the calculation, and our rules for which values count, were refined after results on those cases had been seen, though nothing was fitted to them. Formation energies were checked only for 8 interstitial 3d metals in Si, and were 0.43 eV (16%) from measured ones on average, and mostly too low.", "formation_energies": "They are VASP's, all lowered by 0.40 eV, which is our DFT code's difference from it on single points at a charge of +5, each with its own elements. That is because VASP's PAW files here are lighter. At a charge of +3 the shifted energy still lies about 0.13 eV below our DFT code's. The codes' difference can change with the guest's valence and bonds, so at another charge most of that shift may not apply."}, "values": {"host_band_gap_in_HSE06_eV": 2.6, "stable_charges": [5, 4, 3, 2, 1, 0], "transition_levels": [{"charges": "+5/+4", "above_valence_band_eV": 1.64, "below_conduction_band_eV": 0.96}, {"charges": "+4/+3", "above_valence_band_eV": 1.75, "below_conduction_band_eV": 0.86}, {"charges": "+3/+2", "rests_on": "a hydrogen-like model with r²SCAN's band mass", "above_valence_band_eV": 2.38, "below_conduction_band_eV": 0.23, "kind": "shallow donor"}, {"charges": "+2/+1", "rests_on": "a hydrogen-like model with r²SCAN's band mass", "above_valence_band_eV": 2.5, "below_conduction_band_eV": 0.1, "kind": "shallow donor"}, {"charges": "+1/0", "rests_on": "a hydrogen-like model with r²SCAN's band mass", "above_valence_band_eV": 2.58, "below_conduction_band_eV": 0.03, "kind": "shallow donor"}], "formation_energy_with_fermi_level_at_valence_band_top_eV": {"+5": -8.53, "+4": -6.88, "+3": -5.14, "+2": -2.76, "+1": -0.26, "0": 2.32}, "formation_energy_with_fermi_level_in_mid_gap_eV": -2.01, "growth_for_these_energies": {"favours_the_defect": "most", "chemical_potentials_from_elements_at_0_K_eV": {"B": -2.19, "O": -3.07}, "in_equilibrium_with": ["solid InO from Alexandria", "solid InBO₃ from the Materials Project"]}, "unpaired_electrons": {"+5": 0, "+4": 1, "+3": 0}, "capture_of_a_carrier": {"charge_before": 4, "captures": "hole", "zero_phonon_line_eV": 1.64, "relaxation_energy_eV": 0.45, "mean_phonon_energy_meV": 43, "huang_rhys_factor": 10.5, "classical_barrier_to_nonradiative_capture_eV": 0.77, "emission_peak_if_radiative_eV": 1.19, "emission_width_at_300_K_eV": 0.4}}, "bader_charges": {"method": "Bader's partition of r²SCAN's density in our DFT code, on VASP's structures and spins, in units of e. They are usually much smaller than formal charges.", "by_the_cell's_charge": {"+5": {"guest": 2.41, "atom_that_it_replaces": -1.3, "nearest_neighbours": [{"element": "O", "count": 4, "mean_charge": -1.46, "in_the_perfect_crystal": -1.3}]}, "+4": {"guest": 2.41, "atom_that_it_replaces": -1.3, "nearest_neighbours": [{"element": "O", "count": 4, "mean_charge": -1.46, "in_the_perfect_crystal": -1.3}]}, "+3": {"guest": 2.41, "atom_that_it_replaces": -1.3, "nearest_neighbours": [{"element": "O", "count": 4, "mean_charge": -1.47, "in_the_perfect_crystal": -1.3}]}}}, "second_code": {"method": "Our DFT code repeated the stable states in r²SCAN as single points on VASP's structures and spins, with its own PAW files and its own energies of the elements. It then searched each for a lower electronic state, with the spin free and the atoms held. The structures, the band edges, any change in a larger supercell and any hydrogen-like estimate are taken from the first calculation, so those aren't checked.", "levels_above_valence_band": {"(+5/+4)": {"VASP_eV": 1.64, "dft_eV": 1.71, "difference_as_percent_of_the_gap": 2.4}, "(+4/+3)": {"VASP_eV": 1.75, "dft_eV": 1.81, "difference_as_percent_of_the_gap": 2.4}}, "formation_energy_from_the_elements_in_mid_gap": {"dft_eV": -1.13, "difference_as_percent": -55.5}, "search_by_charge": {"+5": "It found no state more than 0.05 eV lower.", "+4": "It found no state more than 0.05 eV lower.", "+3": "It found no state more than 0.05 eV lower."}}}, "HSE06": {"method": {"name": "HSE06 supercell at one k-point, with the atoms relaxed from where r²SCAN left them after a search in PBEsol, and corrected for its size, with r²SCAN's changes of energy in a larger supercell of 160 atoms", "program": "Our DFT code, after the semilocal runs in VASP 6.6.1, with our own scripts for the search, the relaxations and the size correction", "known_error": "As it's run here, against 18 measured levels of s and p elements on a site (13 in Si or Ge), this method was 0.08 eV off on average, or 9% of the gap (36% at worst), and mostly too high, where guessing mid-gap is 32% off. That passed our mark. The tests of the method as it's run here weren't blind: the calculation, and our rules for which values count, were refined after results on those cases had been seen, though nothing was fitted to them."}, "values": {"host_band_gap_eV": 2.61, "stable_charges": [5, 4, 3, 2, 1, 0], "transition_levels": [{"charges": "+5/+4", "above_valence_band_eV": 1.74, "below_conduction_band_eV": 0.86, "doubt": "One of its states may have a widely spread carrier, so it is less sure"}, {"charges": "+4/+3", "above_valence_band_eV": 1.87, "below_conduction_band_eV": 0.74, "doubt": "One of its states may have a widely spread carrier, so it is less sure"}, {"charges": "+3/+2", "rests_on": "a hydrogen-like model with r²SCAN's band mass", "above_valence_band_eV": 2.38, "below_conduction_band_eV": 0.23, "kind": "shallow donor"}, {"charges": "+2/+1", "rests_on": "a hydrogen-like model with r²SCAN's band mass", "above_valence_band_eV": 2.51, "below_conduction_band_eV": 0.1, "kind": "shallow donor"}, {"charges": "+1/0", "rests_on": "a hydrogen-like model with r²SCAN's band mass", "above_valence_band_eV": 2.58, "below_conduction_band_eV": 0.03, "kind": "shallow donor"}]}}, "DD-RSH-CAM": {"method": {"name": "DD-RSH-CAM supercell at one k-point, with the atoms relaxed from where r²SCAN left them after a search in PBEsol, and corrected for its size, with r²SCAN's changes of energy in a larger supercell of 160 atoms", "program": "Our DFT code, after the semilocal runs in VASP 6.6.1, with our own scripts for the search, the relaxations and the size correction", "known_error": "As it's run here, against 16 measured levels of s and p elements on a site (13 in Si or Ge), this method was 0.10 eV off on average, or 10% of the gap (42% at worst), and mostly too high, where guessing mid-gap is 31% off. That passed our mark. It gave no value for 2 more. The tests of the method as it's run here weren't blind: the calculation, and our rules for which values count, were refined after results on those cases had been seen, though nothing was fitted to them."}, "values": {"stable_charges": null, "transition_levels": null}}}, "formation_energy_from_the_elements_in_mid_gap": {"about": "The guest comes from its element at 0 K, and any atom that it replaces returns to its own, so no compound limits their chemical potentials. The Fermi level is in the middle of HSE06's gap, and each method has its own lowest charge there. The elements have r²SCAN's structures and magnetic orders in each method, but for weak moments and moves worth under 0.05 eV, and any change that r²SCAN found in a larger supercell is added in each. Unless it's noted otherwise, the r²SCAN and rev-vdW-DF2 values are VASP's, shifted by our DFT code's difference from it on single points in r²SCAN. The HSE06 value comes from the same code and supercells as its levels, with no dispersion forces. The rev-vdW-DF2 value comes from single points in VASP on r²SCAN's structures and spins, at each charge within 0.5 eV of the lowest in r²SCAN. HSE06's and rev-vdW-DF2's formation energies haven't been checked against measurements. The shift of VASP's values is 0.40 eV downwards.", "r²SCAN": {"program": "VASP, shifted towards our DFT code", "charge": 5, "energy_eV": -1.13}, "HSE06": {"program": "our DFT code", "charge": 5, "energy_eV": -1.76, "by_charge_with_fermi_level_at_valence_band_top_eV": {"+5": -8.27, "+4": -6.53, "+3": -4.66}}, "rev-vdW-DF2": {"program": "VASP, shifted towards our DFT code", "charge": 5, "energy_eV": -0.99}, "agreement": {"on_the_sign": "they agree", "spread_eV": 0.77, "spread_as_percent_of_the_mean_size": 60}}, "explaining_quantities": {"about": "These are for the first supercell, and the charges that came out stable, except those whose energy is only an estimate. Each functional relaxes from the last one's structure, and stops once it's predicted to gain under 8 meV more (16 in r²SCAN, after its first step), so distances may be a few hundredths of an Å off its own minimum, or still the last one's. One k-point can split bonds that should be equal, by as much as 6% for a soft centre in a narrow gap, and so a splitting of that size doesn't show a real distortion. A guest's move off its site may be false too. Orbitals are Kohn–Sham ones at the supercell's one k-point, which misses the band edges, and count from that functional's own valence-band top with no correction for the cell's charge, so they aren't transition levels. The nearest atoms needn't all be bonded.", "host_band_edges_on_r²SCAN's_structure_with_the_mean_potentials_aligned": {"r²SCAN": {"valence_band_top_eV": 0.0, "conduction_band_bottom_eV": 1.66}, "HSE06": {"valence_band_top_eV": -0.75, "conduction_band_bottom_eV": 1.85}}, "host_static_permittivity_in_r²SCAN_principal_values": [10.5, 10.5, 10.5], "r²SCAN": {"moments_and_shares": "within VASP's atomic spheres", "nearest_atoms_of_the_replaced_atom_Å": {"In": [2.14, 2.18, 2.21, 2.23]}, "by_charge": {"+5": {"nearest_atoms_Å": {"O": [1.47, 1.48, 1.5, 1.51]}, "guest_off_its_site_Å": 2.56, "largest_move_of_a_host_atom_Å": 0.75, "the_cell's_moment_μB": 0, "highest_filled_orbital": {"eV": -0.11, "percent_on_the_guest": 0}, "lowest_empty_orbital": {"eV": 2.12, "percent_on_the_guest": 0}}, "+4": {"nearest_atoms_Å": {"O": [1.47, 1.48, 1.51, 1.52]}, "guest_off_its_site_Å": 2.6, "largest_move_of_a_host_atom_Å": 0.75, "the_cell's_moment_μB": 1, "moment_on_the_guest_μB": 0.0, "highest_filled_orbital": {"eV": 1.9, "percent_on_the_guest": 0}, "lowest_empty_orbital": {"eV": 2.08, "percent_on_the_guest": 0}}, "+3": {"nearest_atoms_Å": {"O": [1.48, 1.48, 1.51, 1.51]}, "guest_off_its_site_Å": 2.65, "largest_move_of_a_host_atom_Å": 0.77, "the_cell's_moment_μB": 0, "highest_filled_orbital": {"eV": 1.77, "percent_on_the_guest": 0}, "lowest_empty_orbital": {"eV": 2.88, "percent_on_the_guest": 0}}}}, "HSE06": {"moments_and_shares": "Hirshfeld's and Voronoi's, in our DFT code", "nearest_atoms_of_the_replaced_atom_Å": {"In": [2.14, 2.18, 2.21, 2.23]}, "by_charge": {"+5": {"nearest_atoms_Å": {"O": [1.46, 1.47, 1.5, 1.51]}, "guest_off_its_site_Å": 2.56, "largest_move_of_a_host_atom_Å": 0.76, "the_cell's_moment_μB": 0, "highest_filled_orbital": {"eV": -0.11, "percent_on_the_guest": 0}, "lowest_empty_orbital": {"eV": 3.11, "percent_on_the_guest": 0}}, "+4": {"nearest_atoms_Å": {"O": [1.46, 1.47, 1.5, 1.51]}, "guest_off_its_site_Å": 2.6, "largest_move_of_a_host_atom_Å": 0.76, "the_cell's_moment_μB": 1, "moment_on_the_guest_μB": 0.01, "highest_filled_orbital": {"eV": 2.67, "percent_on_the_guest": 0}, "lowest_empty_orbital": {"eV": 3.09, "percent_on_the_guest": 0}}, "+3": {"nearest_atoms_Å": {"O": [1.47, 1.48, 1.51, 1.51]}, "guest_off_its_site_Å": 2.65, "largest_move_of_a_host_atom_Å": 0.78, "the_cell's_moment_μB": 0, "highest_filled_orbital": {"eV": 2.42, "percent_on_the_guest": 0}, "lowest_empty_orbital": {"eV": 3.83, "percent_on_the_guest": 0}}}}, "DD-RSH-CAM": {"moments_and_shares": "Hirshfeld's and Voronoi's, in our DFT code", "nearest_atoms_of_the_replaced_atom_Å": {"In": [2.14, 2.18, 2.21, 2.22]}, "by_charge": {"+5": {"is_settled": false, "nearest_atoms_Å": {"O": [1.45, 1.46, 1.48, 1.49]}, "guest_off_its_site_Å": 2.56, "largest_move_of_a_host_atom_Å": 0.78, "the_cell's_moment_μB": 0, "highest_filled_orbital": {"eV": -0.11, "percent_on_the_guest": 0}, "lowest_empty_orbital": {"eV": 4.21, "percent_on_the_guest": 0}}, "+4": {"is_settled": false, "nearest_atoms_Å": {"O": [1.46, 1.47, 1.5, 1.5]}, "guest_off_its_site_Å": 2.6, "largest_move_of_a_host_atom_Å": 0.77, "the_cell's_moment_μB": 1, "moment_on_the_guest_μB": 0.01, "highest_filled_orbital": {"eV": 3.17, "percent_on_the_guest": 0}, "lowest_empty_orbital": {"eV": 4.19, "percent_on_the_guest": 0}}, "+3": {"is_settled": false, "nearest_atoms_Å": {"O": [1.46, 1.47, 1.5, 1.5]}, "guest_off_its_site_Å": 2.66, "largest_move_of_a_host_atom_Å": 0.79, "the_cell's_moment_μB": 0, "highest_filled_orbital": {"eV": 2.95, "percent_on_the_guest": 0}, "lowest_empty_orbital": {"eV": 4.98, "percent_on_the_guest": 0}}}}}, "structure": {"host": {"relaxed_in": "r²SCAN", "relaxed_by": "our DFT code", "cell": {"a": 10.157}, "sites": [["In", "8a", 0, 0, 0], ["In", "24d", 0.2839, 0, 0.25], ["O", "48e", 0.0954, 0.1401, 0.6322]], "starting_structure": "a measured one from the Crystallography Open Database"}, "defect_in_r²SCAN": {"supercell_vectors_Å": [[0.0, 0.0, -10.157], [0.0, 10.157, 0.0], [10.157, 0.0, 0.0]], "the_16_nearest_atoms_from_the_guest_by_charge_Å": {"+5": [["O", 0.9, -0.86, -0.79], ["O", -0.92, -0.83, 0.81], ["O", 0.77, 0.89, 0.92], ["O", -0.83, 0.88, -0.91], ["In", -2.7, 0.16, -0.15], ["In", -0.14, 0.17, 2.7], ["In", 0.37, 2.7, -0.33], ["In", 0.11, -2.77, -0.08], ["In", 2.77, 0.3, -0.16], ["In", 0.45, 0.31, -2.75], ["O", 1.72, 1.64, -1.54], ["O", -1.12, -0.64, -3.73], ["O", 3.6, -1.13, 1.24], ["O", 1.38, -0.74, 3.65], ["O", -1.46, -3.42, -1.41], ["O", -3.51, -1.23, -1.45]], "+4": [["O", 0.9, -0.85, -0.79], ["O", -0.9, -0.83, 0.83], ["O", -0.83, 0.88, -0.9], ["O", 0.8, 0.9, 0.93], ["In", -0.18, 0.23, 2.7], ["In", -2.71, 0.26, -0.05], ["In", 0.33, 2.7, -0.28], ["In", 0.09, -2.74, -0.05], ["In", 2.76, 0.33, -0.13], ["In", 0.44, 0.34, -2.73], ["O", 1.72, 1.68, -1.51], ["O", -1.12, -0.62, -3.71], ["O", -3.48, -1.16, -1.39], ["O", -1.47, -3.4, -1.39], ["O", 3.58, -1.1, 1.26], ["O", 1.36, -0.7, 3.66]], "+3": [["O", -0.89, -0.85, 0.82], ["O", 0.92, -0.84, -0.81], ["O", -0.83, 0.87, -0.91], ["O", 0.8, 0.9, 0.92], ["In", 0.06, -2.71, -0.04], ["In", 0.25, 2.71, -0.23], ["In", -0.26, 0.31, 2.7], ["In", -2.72, 0.43, 0.09], ["In", 2.74, 0.39, -0.13], ["In", 0.41, 0.4, -2.72], ["O", 1.68, 1.75, -1.49], ["O", -3.46, -1.04, -1.33], ["O", 3.55, -1.05, 1.27], ["O", -1.15, -0.58, -3.7], ["O", -1.5, -3.36, -1.38], ["O", 1.3, -0.63, 3.66]]}}}, "notes": {"on all the methods": ["Charges from +5 to −3 were calculated, in a supercell of 80 atoms whose images lie 10.2 Å apart. There, at one mean-value k-point, away from Γ, VASP relaxed 118 defect structures with PBEsol, and then, with r²SCAN, the best at each charge that the defect held. A relaxation stops, often at its first step in the second functional, once it is predicted to gain under 4 meV more in the first or 8 meV in the second (16 after its first step), and that gain is counted. One that runs out of steps may have up to 50 meV left. The size correction (after Kumagai and Oba) uses a static permittivity of 10.5. Of the structures in PBEsol, 36 began from random distortions, at charges of +5, +4 and +3, and three of these came to no usable end. Where PBEsol left other forms near the best there, the lowest few were relaxed in r²SCAN too. Last, one in PBEsol began from the best structure of a nearby charge. That stage found no clearly lower state that is counted. Since the first supercell's size can decide between close structures, one more of them, at a charge of +3, was relaxed in r²SCAN in a larger one too. No clearly lower state came of that.", "Every value leaves out spin–orbit coupling, which in r²SCAN hardly changes the host's gap.", "The host was relaxed with its symmetry kept. On a coarser k-mesh that both codes took, VASP's gap with the supercell's PAW files differs from our DFT code's in HSE06 by +0.003 eV (+0.1%), and in DD-RSH-CAM by −0.003 eV (−0.1%).", "DD-RSH-CAM's share of exact exchange comes from the electronic permittivity in r²SCAN, and wasn't made self-consistent. Fitted to the screening in the random-phase approximation on r²SCAN's bands, its inverse range is 1.40 Å⁻¹.", "The search can still miss a lower structure. In 91 settled defects of a random sample, twelve further random starting structures at each charge that they held lowered the least energy at some Fermi level by over 0.1 eV in 11, in r²SCAN's first supercell. The median of those falls was 0.4 eV (17% of the gap), and the largest 1.9 eV. Counting unstable charges too, 27 of 424 states fell by over 0.1 eV. This record's values include no such further random structures.", "To scale any error here, 0.1 eV is 3.8% of this crystal's gap in HSE06. The tests and other runs of ours that the methods' notes cite mostly used earlier builds of the programs."], "on r²SCAN": ["Aligned by the mean electrostatic potential, HSE06's valence-band top lies 0.75 eV below r²SCAN's, and its conduction-band bottom 0.19 eV above r²SCAN's, whose gap is 1.66 eV with the supercell's settings. Unless it is said below, a deep level stays put while those edges move, so its depth changes by that edge's shift.", "With r²SCAN, VASP also relaxed the states that are stable or nearly so in a larger supercell, of 160 atoms whose images lie 14.4 Å apart, and corrected them likewise. That changed their energies by +0.16 eV at +5, +0.14 eV at +4 and +0.10 eV at +3. The results include those changes, while the structures and the relaxation that follows a capture are the first cell's. Any other charge takes the change of the nearest one that was repeated. Counting from the valence-band top, the first cell alone gave (+5/+4) at 1.67 eV; (+4/+3) at 1.78 eV; (+3/+2) shallow, about 0.23 eV from the conduction-band bottom by a hydrogen-like model; (+2/+1) shallow, about 0.1 eV from the conduction-band bottom by a hydrogen-like model; (+1/0) shallow, about 0.026 eV from the conduction-band bottom by a hydrogen-like model. A still larger cell might move the formation energy by up to as much again, either way.", "The level (+3/+2) is shallow: no deeper state of its electron was found by a search that began in PBEsol, and a hydrogen-like model with a calculated band mass of 0.21 free-electron masses binds it by roughly 0.23 eV. The level (+2/+1) is shallow: no deeper state of its electron was found by a search that began in PBEsol, and a hydrogen-like model with a calculated band mass of 0.21 free-electron masses binds it by roughly 0.1 eV. The level (+1/0) is shallow: no deeper state of its electron was found by a search that began in PBEsol, and a hydrogen-like model with a calculated band mass of 0.21 free-electron masses binds it by roughly 0.026 eV.", "At a charge of +3, it has 4 O at 1.48 to 1.51 Å, where O had 4 In at 2.14 to 2.23 Å (of which 4 In are now 2.73 to 4.73 Å away), and lies 2.6 Å off the site, and 2 O atoms have moved 0.8 Å off their sites. At a charge of +4, with one unpaired electron, it has 4 O at 1.47 to 1.52 Å, where O had 4 In at 2.14 to 2.23 Å (of which 4 In are now 2.72 to 4.79 Å away), and lies 2.6 Å off the site, and 2 O atoms have moved 0.7 Å off their sites. At a charge of +5, it has 4 O at 1.47 to 1.51 Å, where O had 4 In at 2.14 to 2.23 Å (of which 4 In are now 2.71 to 4.84 Å away), and lies 2.6 Å off the site, and 2 O atoms have moved 0.7 to 0.8 Å off their sites.", "At a charge of +4 the defect can capture a hole from the valence-band top, which frees 1.64 eV. The atoms then move, by 1.9 amu^½ Å in mass-weighted distance, and give 0.45 eV to phonons, so the emission peaks at 1.19 eV. Of that relaxation, 0.30 eV is the correction for the cell's size, mostly for the ions' polarisation beyond it. The motion and its forces are only those within the cell. By the forces that set off that motion, the phonons' mean energy is 43 meV, and so the Huang–Rhys factor is 11. That makes the band 0.33 eV wide at half its height in the cold, and 0.40 eV at 300 K. The two states' parabolas cross 0.77 eV up, which is the classical barrier to capture without light. Any error in HSE06's gap passes into these energies. Stiff modes rule the phonons' mean energy, so the Huang–Rhys factor is a lower bound. The hole is taken from its band's edge, though by this method it first traps itself in this crystal, by 0.34 eV, which would lower the zero-phonon line by as much. In our tests of an earlier version of this method in GaN, emission peaks were 0.15 to 0.9 eV too low, or 4 to 26% of its gap.", "At a charge of +5 the correction for the cell's size is 3.9 eV. It takes the charge as a point, and hasn't been tested here at so high a charge, so what rests on that state is less sure than usual.", "These further numbers aren't settled. States at a charge of +2 and 0 aren't counted, since some of the charge is in a band. If they are counted, then by r²SCAN's own states, at +5, +4, +3, +2, +1, 0, −1, −2 and −3, the metastable (+1/0) lies 0.46 eV below the conduction-band bottom, and (+3/+2) lies 0.44 eV inside the conduction band. A carrier in a wide orbital is counted from its band edge there, and moves with it from r²SCAN to HSE06. The energy of so spread an electron depends on the cell. At its one k-point, the perfect crystal's lowest empty level lies 0.92 eV above the conduction-band bottom.", "With the Fermi level at the valence-band top, the formation energy is 18.17 eV at a charge of −3. By these runs that charge is never stable, and in a larger cell the defect may not keep it.", "O₂ is taken as no richer than at 1000 K and 1 bar, and all else is at 0 K. With the Fermi level less than 1.72 eV above the valence-band top its energy is below zero, so it would form until it had pushed the Fermi level back.", "The size correction reaches 3.9 eV in the first supercell, so the energy at a charge of +5 and +4 is less sure. The charge +4 is stable by only 0.05 eV, which is within this method's error, so it may not be stable at all. HSE06 often makes so wide a gap too narrow, by a few tenths of an eV or, in the widest, by over 2 eV, so levels may lie further from one edge or both than is given, and one just inside the true gap may be missed. The edges' error also passes into the formation energies of charged states, and of those with a shallow or localised carrier.", "The chemical potentials rest on energies at 0 K in r²SCAN, by our DFT code, of the elements, the host and any competing phases, each relaxed within its symmetry and searched for lower magnetic states in small cells. Those phases were picked from lists of known and predicted crystals by earlier calculations and learned potentials' estimates, so one may have been missed. Unmeasured cells that seem to be only the host with a little of the guest weren't counted.", "The potentials depend on a compound of which our lists have no measured structure. If it isn't really so stable, the defect would usually cost less.", "Between the charges +5 and +4 this B's Bader charge changes by only 0.01 e, so the carriers that make that difference probably lie mostly on the host's atoms.", "Between the charges +4 and +3 this B's Bader charge changes by only 0.01 e, so the carriers that make that difference probably lie mostly on the host's atoms.", "At a charge of +3, +4 and +5 it has moved so far that it is really an interstitial beside a vacancy.", "Only the nearest neighbours are listed, so longer bonds may be left out."], "on HSE06": ["Our DFT code then relaxed the perfect cell and six of the defect's structures in HSE06, on the same lattice. The perfect cell's atoms hardly moved. The valence-band top and the gap of 2.61 eV are HSE06's by our DFT code for the crystal's own cell, whose atoms were relaxed likewise, but on a k-mesh and with its symmetry kept. That hardly changed the gap.", "At each structure's end our DFT code searched for a lower electronic state, with the net spin free. The atoms were held in that search, so it can miss a state that is lower only once they have moved. For the states that count it found none more than 0.03 eV lower.", "With r²SCAN, VASP also relaxed the states that are stable or nearly so in a larger supercell, of 160 atoms whose images lie 14.4 Å apart, and corrected them likewise. That changed their energies by +0.16 eV at +5, +0.14 eV at +4 and +0.10 eV at +3. HSE06 wasn't run in that cell, and its energies at those charges are given the same changes. Any other charge takes the change of the nearest one that was repeated.", "As the Fermi level rises through the gap, the defect's charge goes from +5 to +4, then +3, then +2, then +1, then 0. (+5/+4) lies 1.74 eV above the valence-band top and 0.86 eV below the conduction-band bottom. (+4/+3) lies 1.87 eV above the valence-band top and 0.74 eV below the conduction-band bottom. (+3/+2) is shallow: no deeper state of its electron was found, and a hydrogen-like model with a calculated band mass of 0.21 free-electron masses binds it by roughly 0.23 eV. (+2/+1) is shallow: no deeper state of its electron was found, and a hydrogen-like model with a calculated band mass of 0.21 free-electron masses binds it by roughly 0.1 eV. (+1/0) is shallow: no deeper state of its electron was found, and a hydrogen-like model with a calculated band mass of 0.21 free-electron masses binds it by roughly 0.026 eV. No negative state was found to be stable in the gap.", "Counting from the valence-band top, the study from r²SCAN's energies, in the same gap, has (+5/+4) at 1.64 eV; (+4/+3) at 1.75 eV; (+3/+2) shallow, about 0.23 eV from the conduction-band bottom by a hydrogen-like model; (+2/+1) shallow, about 0.1 eV from the conduction-band bottom by a hydrogen-like model; (+1/0) shallow, about 0.026 eV from the conduction-band bottom by a hydrogen-like model.", "At a charge of +3, it has 4 O at 1.47 to 1.51 Å, where O had 4 In at 2.14 to 2.23 Å (of which 4 In are now 2.72 to 4.74 Å away), and lies 2.7 Å off the site, and 2 O atoms have moved 0.8 Å off their sites. At a charge of +4, with one unpaired electron, it has 4 O at 1.46 to 1.51 Å, where O had 4 In at 2.14 to 2.23 Å (of which 4 In are now 2.71 to 4.83 Å away), and lies 2.6 Å off the site, and 2 O atoms have moved 0.8 Å off their sites. At a charge of +5, it has 4 O at 1.46 to 1.51 Å, where O had 4 In at 2.14 to 2.23 Å (of which 4 In are now 2.70 to 4.85 Å away), and lies 2.6 Å off the site, and 2 O atoms have moved 0.8 Å off their sites.", "In HSE06 some of the charge is in a band at a charge of +2, so that state is left out.", "The defect's own relaxation in HSE06 gained 0.04 eV at +5, 0.04 eV at +4, 0.03 eV at +3, 0.05 eV at +1 and 0.04 eV at −3. At a charge of +4 a carrier has a wide orbital, which in so small a cell gains up to 0.12 eV too much by exchange with itself, so it may be bound that much less.", "The following capture's numbers are only for information, and aren't settled, since a carrier has a wide orbital, which so small a cell confines. At a charge of +4 the defect can capture a hole from the valence-band top, which frees 1.74 eV. The atoms then move, by 1.5 amu^½ Å in mass-weighted distance, and give 0.41 eV to phonons, so the emission peaks at 1.33 eV. Of that relaxation, 0.28 eV is the correction for the cell's size, mostly for the ions' polarisation beyond it. The motion and its forces are only those within the cell. By the forces that set off that motion, the phonons' mean energy is 48 meV, and so the Huang–Rhys factor is 8.6. That makes the band 0.33 eV wide at half its height in the cold, and 0.39 eV at 300 K. The two states' parabolas cross 1.1 eV up, which is the classical barrier to capture without light. Any error in HSE06's gap passes into these energies.", "At a charge of +5 the correction for the cell's size is 3.7 eV. It takes the charge as a point, and hasn't been tested here at so high a charge, so what rests on that state is less sure than usual.", "These further numbers aren't settled. A state at a charge of +2 isn't counted, since some of the charge is in a band. If it is counted, then by HSE06's own states, at +5, +4, +3, +2, +1 and −3, (+3/+2) lies 0.34 eV inside the conduction band. The energy of so spread an electron depends on the cell. At its one k-point, the perfect crystal's lowest empty level lies 0.93 eV above the conduction-band bottom, and the electron gains up to 0.12 eV by exchange with itself.", "A shallow level's depth isn't the hybrid's own, since the model takes the mass and permittivity that the study in r²SCAN used. The charge +4 is stable by only 0.07 eV, which is within this method's error, so it may not be stable at all. HSE06 often makes so wide a gap too narrow, by a few tenths of an eV or, in the widest, by over 2 eV, so levels may lie further from one edge or both than is given, and one just inside the true gap may be missed.", "At a charge of +3, +4 and +5 it has moved so far that it is really an interstitial beside a vacancy.", "Only the nearest neighbours are listed, so longer bonds may be left out."], "on DD-RSH-CAM": ["Our DFT code then relaxed the perfect cell and six of the defect's structures in DD-RSH-CAM, on the same lattice. The perfect cell's atoms moved by up to 0.01 Å, which gained 0.03 eV, and the defect's structures were given the same moves beforehand. The valence-band top and the gap of 3.68 eV are DD-RSH-CAM's by our DFT code for the crystal's own cell, whose atoms were relaxed likewise, but on a k-mesh and with its symmetry kept. That hardly changed the gap. DD-RSH-CAM's share of exact exchange falls from 100% at short range to 23% at long range, which is the inverse of the crystal's electronic permittivity, and is half way between at 0.3 Å.", "At each structure's end our DFT code searched for a lower electronic state, with the net spin free. The atoms were held in that search, so it can miss a state that is lower only once they have moved. For the states that count it found none more than 0.03 eV lower.", "With r²SCAN, VASP also relaxed the states that are stable or nearly so in a larger supercell, of 160 atoms whose images lie 14.4 Å apart, and corrected them likewise. That changed their energies by +0.16 eV at +5, +0.14 eV at +4 and +0.10 eV at +3. DD-RSH-CAM wasn't run in that cell, and its energies at those charges are given the same changes. Any other charge takes the change of the nearest one that was repeated.", "Its levels in DD-RSH-CAM aren't settled, since at a charge of +4 a carrier has a wide orbital, which in so small a cell gains up to 0.4 eV too much by exchange with itself.", "Counting from the valence-band top, the study from r²SCAN's energies, in HSE06's gap of 2.6 eV, has (+5/+4) at 1.64 eV; (+4/+3) at 1.75 eV; (+3/+2) shallow, about 0.23 eV from the conduction-band bottom by a hydrogen-like model; (+2/+1) shallow, about 0.1 eV from the conduction-band bottom by a hydrogen-like model; (+1/0) shallow, about 0.026 eV from the conduction-band bottom by a hydrogen-like model. That puts (+5/+4) 0.96 eV and (+4/+3) 0.86 eV below HSE06's conduction-band bottom.", "These further numbers aren't settled. By DD-RSH-CAM's own states, at +5, +4, +3, +2, +1 and −3, (+5/+4) lies 1.13 eV below the conduction-band bottom, and (+4/+3) lies 0.98 eV below the conduction-band bottom. The energy of so spread an electron depends on the cell. At its one k-point, the perfect crystal's lowest empty level lies 0.96 eV above the conduction-band bottom, and the electron gains up to 0.41 eV by exchange with itself."]}, "run_times": ["HSE06 single point, with a search for lower states, in our DFT code (80 atoms): 14 s on one H100.", "HSE06 relaxation, with a search for lower states, in our DFT code, 5 runs (80 atoms): 12 to 27 s each on one H200.", "HSE06 band edges of the host in our DFT code (40 atoms): 54 s on 16 vCPUs (AMD EPYC).", "HSE06 relaxation of the host's own cell in our DFT code (40 atoms): 105 s on 8 vCPUs (AMD EPYC).", "HSE06 band edges of the host in our DFT code (40 atoms): 225 s on 8 vCPUs (Intel Xeon).", "HSE06 relaxation, with a search for lower states, in our DFT code, 2 runs (80 atoms): 21 to 22 s each on one H100.", "DD-RSH-CAM single point, with a search for lower states, in our DFT code (80 atoms): 454 s on 8 vCPUs (AMD EPYC).", "DD-RSH-CAM relaxation, with a search for lower states, in our DFT code, 4 runs (80 atoms): 15 to 32 s each on one H200.", "DD-RSH-CAM band edges of the host in our DFT code (40 atoms): 102 s on 16 vCPUs (AMD EPYC).", "DD-RSH-CAM relaxation of the host's own cell in our DFT code (40 atoms): 226 s on 8 vCPUs (Intel Xeon).", "DD-RSH-CAM band edges of the host in our DFT code (40 atoms): 318 s on 8 vCPUs (AMD EPYC).", "DD-RSH-CAM relaxation, with a search for lower states, in our DFT code, 3 runs (80 atoms): 28 to 44 s each on one H100.", "HSE06 single point, with a search for lower states, in our DFT code (80 atoms): 10 s on one H200.", "HSE06 single point of a reference in our DFT code, 2 runs (2 to 12 atoms): 10 to 20 s each on 8 vCPUs (AMD EPYC).", "r²SCAN single point, with a search for lower states, in our DFT code, 4 runs (80 atoms): 42 to 112 s each on 8 vCPUs (AMD EPYC).", "r²SCAN single point of a reference in our DFT code, 2 runs (2 to 12 atoms): 4 to 9 s each on 8 vCPUs (AMD EPYC)."]}